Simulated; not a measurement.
{"series": "Capture at the (+1/0) level of N_i in silicon, alone and with a neighbouring defect", "what_changes": "the neighbour", "about": "These values are gathered from the members' own records, and the series may have further members that aren't given here. A pair of members is compared in the methods that have both. The methods disagree on it if two put it in opposite orders, each by more than any stated margin, and it's otherwise too close to tell if one is within that margin. Signs are counted likewise. A percentage is null where the mean size is within the margin. Agreement between methods doesn't show that they're right.", "quantities": [{"quantity": "the level above the valence band, in eV", "methods_and_checks": ["DFT, in supercells of 120 to 224 sites, with the screened hybrid HSE06, r²SCAN with 1/ε∞ of exact exchange (DD-r²SCAN), the middle-range hybrid HISS and plain r²SCAN. Each has its own band edges and its own curves, along the line between the two charges' minima. A small v is a vacancy. HSE06's levels passed their lab check, missing 55 measured ones, mostly in Si, Ge and GaN, by 0.13 eV on average (10% of the gap), while HISS's and r²SCAN's failed it. HSE06's differences within a host missed by 0.14 eV, nearly their own mean size, its only three in oxides were about 0.4 eV too shallow, and no gate oxide or silicon nitride was checked."], "members": [{"member": "N_i", "note": "Its own record has further notes.", "HSE06": 0.5, "DD-r²SCAN": 0.42}, {"member": "C_Si–N_i", "note": "Its own record has further notes.", "HSE06": 0.44, "HISS": 0.63, "r²SCAN": 0.16}, {"member": "N_i–O_i", "note": "0 is never the stable charge. Its own record has further notes.", "HSE06": 1.1, "DD-r²SCAN": 0.99, "HISS": 1.32, "r²SCAN": 0.76}, {"member": "S_Si–N_i", "note": "Its own record has further notes.", "HSE06": 1.11, "DD-r²SCAN": 1.04, "HISS": 1.39, "r²SCAN": 0.75}, {"member": "Ge_Si–N_i", "note": "Its own record has further notes.", "HSE06": 0.51, "DD-r²SCAN": 0.44, "HISS": 0.68, "r²SCAN": 0.25}, {"member": "As_Si–N_i", "note": "+1 is never the stable charge. It's outside the gap in r²SCAN.", "HSE06": 0.09, "DD-r²SCAN": 0.09, "HISS": 0.25}, {"member": "Sn_Si–N_i", "HSE06": 0.62, "HISS": 0.79}, {"member": "Sb_Si–N_i", "note": "Its own record has further notes.", "HSE06": 0.4, "DD-r²SCAN": 0.38, "r²SCAN": 0.17}, {"member": "Bi_Si–N_i", "note": "Its own record has further notes.", "HSE06": 0.34, "DD-r²SCAN": 0.34, "HISS": 0.54, "r²SCAN": 0.14}]}, {"quantity": "the mean of the two charges' relaxation energies, in eV", "methods_and_checks": ["DFT, in supercells of 120 to 224 sites, with the screened hybrid HSE06, r²SCAN with 1/ε∞ of exact exchange (DD-r²SCAN), the middle-range hybrid HISS and plain r²SCAN. Each has its own band edges and its own curves, along the line between the two charges' minima. A small v is a vacancy. These missed their lab check: 20 in HSE06, mostly in GaN, were too large by 0.17 eV on average (53% of their mean), as an offset and not a factor, though changes within a host were good to 28%."], "members": [{"member": "N_i", "note": "Its own record has further notes.", "HSE06": 0.13, "DD-r²SCAN": 0.13, "HISS": 0.15}, {"member": "C_Si–N_i", "note": "Its own record has further notes.", "HISS": 0.24}, {"member": "N_i–O_i", "note": "0 is never the stable charge. Its own record has further notes. HSE06's, DD-r²SCAN's, HISS's and r²SCAN's rest on an extended curve."}, {"member": "S_Si–N_i", "note": "Its own record has further notes.", "HSE06": 0.03, "DD-r²SCAN": 0.03, "HISS": 0.03, "r²SCAN": 0.02}, {"member": "Ge_Si–N_i", "note": "Its own record has further notes.", "HSE06": 0.15, "DD-r²SCAN": 0.14, "HISS": 0.16, "r²SCAN": 0.13}, {"member": "As_Si–N_i", "note": "+1 is never the stable charge. HSE06's, DD-r²SCAN's and r²SCAN's rest on an extended curve.", "HSE06": 0.39, "r²SCAN": 0.31}, {"member": "Sn_Si–N_i", "HSE06": 0.11, "DD-r²SCAN": 0.11, "HISS": 0.13, "r²SCAN": 0.09}, {"member": "Sb_Si–N_i", "note": "Its own record has further notes.", "HSE06": 0.44, "DD-r²SCAN": 0.43, "HISS": 0.53}, {"member": "Bi_Si–N_i", "note": "Its own record has further notes.", "DD-r²SCAN": 0.34}]}, {"quantity": "the classical barrier to capturing an electron, in eV, where the level is in the gap and the curves give one under 2.5", "methods_and_checks": ["DFT, in supercells of 120 to 224 sites, with the screened hybrid HSE06, r²SCAN with 1/ε∞ of exact exchange (DD-r²SCAN), the middle-range hybrid HISS and plain r²SCAN. Each has its own band edges and its own curves, along the line between the two charges' minima. A small v is a vacancy. These missed their lab check: half of 16 in HSE06 were 0.12 to 2.3 eV where the measured activation energy is under 0.09, so a high one doesn't show that the real capture is slow."], "members": [{"member": "N_i", "note": "Its own record has further notes. HSE06's is not found, as the level stops moving."}, {"member": "C_Si–N_i", "note": "Its own record has further notes. HSE06's is not found, as the level stops moving."}, {"member": "N_i–O_i", "note": "0 is never the stable charge. Its own record has further notes. HSE06's, DD-r²SCAN's, HISS's and r²SCAN's rest on an extended curve."}, {"member": "S_Si–N_i", "note": "Its own record has further notes. HSE06's, DD-r²SCAN's, HISS's and r²SCAN's rest on an extended curve.", "HSE06": 0.0, "DD-r²SCAN": 0.06, "HISS": 0.0, "r²SCAN": 0.0}, {"member": "Ge_Si–N_i", "note": "Its own record has further notes. HSE06's is not found, as the level stops moving."}, {"member": "As_Si–N_i", "note": "+1 is never the stable charge. HSE06's is 0.1 to 0.2, by where the extension begins."}, {"member": "Sn_Si–N_i", "note": "HSE06's, DD-r²SCAN's, HISS's and r²SCAN's rest on an extended curve."}, {"member": "Sb_Si–N_i", "note": "Its own record has further notes. HSE06's is not found, as the level stops moving."}, {"member": "Bi_Si–N_i", "note": "Its own record has further notes. HSE06's is not found, as the level stops moving. HISS's rests on an extended curve."}]}, {"quantity": "the classical barrier to capturing a hole, in eV, where the level is in the gap and the curves give one under 2.5", "methods_and_checks": ["DFT, in supercells of 120 to 224 sites, with the screened hybrid HSE06, r²SCAN with 1/ε∞ of exact exchange (DD-r²SCAN), the middle-range hybrid HISS and plain r²SCAN. Each has its own band edges and its own curves, along the line between the two charges' minima. A small v is a vacancy. These missed their lab check: half of 16 in HSE06 were 0.12 to 2.3 eV where the measured activation energy is under 0.09, so a high one doesn't show that the real capture is slow."], "members": [{"member": "N_i", "note": "Its own record has further notes.", "r²SCAN": 0.03}, {"member": "C_Si–N_i", "note": "Its own record has further notes. DD-r²SCAN's rests on an extended curve.", "HSE06": 0.07, "DD-r²SCAN": 0.02, "r²SCAN": 0.0}, {"member": "N_i–O_i", "note": "0 is never the stable charge. Its own record has further notes.", "r²SCAN": 0.01}, {"member": "S_Si–N_i", "note": "Its own record has further notes. HSE06's is over 2.5."}, {"member": "Ge_Si–N_i", "note": "Its own record has further notes. HSE06's rests on an extended curve.", "r²SCAN": 0.03}, {"member": "As_Si–N_i", "note": "+1 is never the stable charge.", "HSE06": 0.05, "DD-r²SCAN": 0.05, "HISS": 0.02}, {"member": "Sn_Si–N_i"}, {"member": "Sb_Si–N_i", "note": "Its own record has further notes. HISS's and r²SCAN's rest on an extended curve.", "HSE06": 0.0, "DD-r²SCAN": 0.0, "HISS": 0.02, "r²SCAN": 0.03}, {"member": "Bi_Si–N_i", "note": "Its own record has further notes. HSE06's, DD-r²SCAN's and HISS's rest on an extended curve.", "HSE06": 0.0, "DD-r²SCAN": 0.0, "HISS": 0.03, "r²SCAN": 0.01}]}]}